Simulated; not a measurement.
{"property": "binding of a point defect to a dislocation", "host": "ZnS", "host_structure": "zinc-blende", "dislocation": "30° Shockley partial", "burgers_vector": "1/6⟨112⟩, 2.20 Å long", "line": "⟨110⟩", "glide_plane": "{111}", "core": "Zn core", "form": "glide set, unreconstructed", "defect": "In in place of Zn", "series": ["Substitutes for Zn, and its vacancy, at the 30° Shockley partial (Zn core) in ZnS, by defect", "In in place of Zn at the dislocations of ZnS, by dislocation"], "definition": "The defect's energy in the perfect crystal less that at its best place found at the core, each over the same cell without it, so that a positive value means attraction. The defect is defined by the atoms added and removed, and may take any shape. The main value has the Fermi level at the middle of each method's own gap, and on each side the charge that HSE06 makes stable there, among those found. The cores' own bands keep their filling.", "cell": "A periodic cell of 576 atoms, 15.2 Å long along the line, has two straight dislocations of opposite sign, joined by a ribbon of intrinsic stacking fault. Each lies 18 Å from the nearest other, and the cell was strained to cancel its mean stress, except along the line. The two cores are chemically unlike, and can carry opposite charges, which shifts each one's electrostatic potential. One dislocation takes the defect.", "method": "Plane-wave PAW DFT in our DFT code, at 0 K, with no vibrations or spin–orbit coupling. Every run has a cutoff of 330 eV (the middle of its fade, and below the program's default for many elements) and Gaussian smearing of 0.01 eV. r²SCAN relaxed the structures, at its own lattice. The values in HSE06 and a dielectric-dependent r²SCAN hybrid (18.4% exact exchange, which is 1/ε∞ in r²SCAN) are single points on those. Each supercell's energy follows our DFT code's search for lower electronic states, magnetic ones included. The reference is a perfect supercell of 576 atoms with the same length along the line. Forces are under 0.02 eV/Å, at the k-point (¼, ¼, ¼). Charged cells have Kumagai and Oba's correction, with r²SCAN's static permittivity (a mean of 8.5), and the two cells are aligned by the potential at the atoms farthest from the cores. A charge counts only where our own test finds its carriers bound to the defect, and not spread through the cell or along a core. A carrier that only a hybrid's own relaxation would trap is missed.", "search": "At the core the learned potential PET-MAD made 56 relaxations, from unlike sites and from random leaps. At each charge of the main search another learned potential relaxed 34 starts. DFT relaxed 36 structures: the lowest of those and some sites picked for their strain or bonding, and at other charges its own lowest and some with a bond opened, and some for their likeness to the crystal's best. The perfect crystal was searched likewise, with 12 in DFT.", "known_errors": "This kind of calculation missed its small check against measurements. In Si, r²SCAN binds neutral O 44% and neutral B 90% more strongly than measured, and neutral Au 53% more weakly, though measurements average over sites. A weaker check of sites, mostly against images of nitride alloys, passed with 9 of 10: in eight cases in GaN, AlN and diamond (four from one experiment) r²SCAN puts the solute on the observed side of the core, as its size alone would, and in GaN it picks the dislocation that gathers more Al, but not the one that gathers more Mg. Binding energies in other hosts, and the charge levels, are unchecked. In 15 repeats, a cell with 1.8 times the atoms changed r²SCAN's binding by 0.025 eV (3%) on average, and by up to 0.08 eV (20%) for a charged dopant in GaAs. In 5, a longer line changed it by 0.016 eV (1%) on average. In 29 random cases, two searches from different seeds, one twice as wide and neither with exchanges of atoms, gave main values within 0.05 eV in 25. For a vacancy and an interstitial in SiC they differed by 0.6 and 0.7 eV (19 and 66%). In 6 cases the energy at some charge differed by over 0.1 eV, so the other charges and the levels are less sure. On 67 bindings in 14 semiconductors, r²SCAN in VASP differed by 0.024 eV (2%) on average, and at most by 0.18 eV (43%), for Cu in InP. That leaves out five in which VASP ended in another spin state, and those in which it gave no value. In 58 tests of r²SCAN, PBEsol and RPBE on small cells, these settings gave forces within 0.5% of those at 600 eV with the default cores.", "doubts": ["A charged defect's binding here includes the electrostatic potential of a charged line, which depends on the distance to the other core, and in a real crystal on its screening."], "charge": {"at_the_core": -1, "in_the_perfect_crystal": 1}, "binding_energy_eV": {"r²SCAN": 0.25, "HSE06": -0.08, "dielectric-dependent r²SCAN hybrid": 0.05}, "agreement": "They disagree on the sign. They span 0.33 eV, or 261% of their mean size.", "by_charge": {"+1": {"r²SCAN at the core": "4 S at 2.44–2.48 Å, 0.0 μB", "r²SCAN in the perfect crystal": "4 S at 2.46 Å, 0.0 μB", "binding_eV": {"r²SCAN": -0.3, "HSE06": -0.31}}, "0": {"r²SCAN at the core": "4 S at 2.44–2.48 Å, 1.0 μB", "r²SCAN in the perfect crystal": "4 S at 2.60–2.61 Å, 1.0 μB", "binding_eV": {"r²SCAN": 0.73}}, "−1": {"r²SCAN at the core": "3 S + 1 Zn at 2.52–2.58 Å, 0.0 μB", "r²SCAN in the perfect crystal": "4 S + 3 Zn at 2.72–3.19 Å, 0.0 μB", "binding_eV": {"r²SCAN": 2.87, "HSE06": 2.91}}, "−2": {"r²SCAN at the core": "3 S + 1 Zn at 2.52–2.58 Å, 1.0 μB, but not stable while the clean core is neutral, so the core itself may hold these carriers", "r²SCAN in the perfect crystal": "leaves electrons in a band"}, "−3": {"r²SCAN at the core": "3 S + 1 Zn at 2.52–2.58 Å, 0.0 μB, but not stable while the clean core is neutral, so the core itself may hold these carriers", "r²SCAN in the perfect crystal": "leaves electrons in a band"}}, "charge_levels": {"about": "Transitions between the charges that count, in eV above the perfect crystal's valence edge, so with no shallow, hydrogen-like ones. HSE06 has only the charges that r²SCAN makes stable, or nearly so, in or near its gap, at the core or in the crystal. The core's are given only within the window in which the clean core stays neutral, as judged by the clean array's bands and by opening or forming a bond to trap two carriers, with like trials of one.", "r²SCAN": {"crystal's_gap": 2.71, "in_the_perfect_crystal": {"+1/0": 2.61}, "window": [0.99, 1.88], "at_the_core": {"+1/−1": 1.08}, "binding_eV_with_the_Fermi_level_at_the_window's_ends": [-0.3, 1.3]}, "HSE06": {"crystal's_gap": 3.38, "in_the_perfect_crystal": {"+1/0": 3.18, "0/−1": 3.19}, "window": [1.05, 2.42], "at_the_core": {"+1/−1": 1.57}, "binding_eV_with_the_Fermi_level_at_the_window's_ends": [-0.31, 1.38]}}, "by_place": {"about": "r²SCAN's binding at each unlike place that it relaxed, with the charge +1 there and in the perfect crystal. It leaves out 2 where the defect didn't hold that charge or the other dislocation changed, which may be lower.", "columns": ["x from the core's middle (Å)", "y", "the clean site's volume (% over the crystal's)", "nearest atoms", "binding (eV)"], "rows": [[-9.3, -9.4, 0.0, "4 S at 2.46 Å", 0.0, "between the dislocations"], [-4.3, 3.1, -1.2, "4 S at 2.44–2.48 Å", -0.3], [1.8, -3.3, 4.0, "4 S at 2.46–2.52 Å", -0.37], [-1.6, -3.2, 3.3, "4 S at 2.45–2.51 Å", -0.38], [2.3, 3.1, -2.2, "4 S at 2.43–2.48 Å", -0.45], [-3.0, 0.0, -0.9, "4 S at 2.42–2.52 Å", -0.52], [-1.1, 3.2, -2.2, "4 S at 2.42–2.48 Å", -0.54]]}, "structures_in_r²SCAN": {"about": "Of the main states. Atoms are given in Å from the guest, with z along the line, and at the core y normal to {111}. The crystal's nearest neighbours are 2.33 Å apart. A Löwdin charge depends on its basis, and suits only a comparison of the two places.", "clean_core": {"period_ang": 3.81, "in_7.62_ang_of_line": {"rings_of_3_4_5_or_7_atoms": {}, "atoms_without_their_four_usual_neighbours": {"Zn bonded to 3 S": 2}}, "shortest_and_longest_bonds_ang": {"Zn–S": [2.24, 2.41]}, "least_and_greatest_bond_angle_deg": [95, 126]}, "at_the_core": {"ang_from_the_core's_middle": 0.1, "side": "level with its middle", "clean_site's_Voronoi_volume_percent_over_the_crystal's": 14.1, "clean_site's_neighbours": {"S": 3}, "electron's_potential_energy_at_the_clean_site_over_the_far_atoms'_eV": -1.12, "nearest_atoms": "3 S + 1 Zn at 2.52–2.58 Å", "ang_off_its_site": 0.86, "host_atoms_that_moved_over_0.3_bonds": 0, "Lowdin_charge_e": -0.22, "moment_added_to_the_cell_muB": 0.0, "charge_correction_eV": 0.09, "atoms": ["In 0.00 0.00 0.00", "S 2.21 -1.09 0.52", "Zn -0.09 0.03 -2.53", "S -0.02 2.37 0.94", "S -1.99 -0.95 1.32", "Zn -3.16 -0.21 -0.67", "Zn -1.12 3.09 -1.00", "Zn 3.10 -0.23 -1.49", "S -2.15 -1.01 -2.64", "S -0.08 2.31 -2.96", "Zn 2.18 3.02 0.68", "Zn 1.76 -3.38 0.12", "S -3.25 2.14 -0.82", "Zn 3.16 -0.15 2.42", "S 1.85 -0.96 -3.40", "S 3.18 2.12 -1.24", "S -0.52 -3.98 -0.27", "Zn -1.73 -3.28 1.59"]}, "in_the_perfect_crystal": {"nearest_atoms": "4 S at 2.46 Å", "ang_off_its_site": 0.0, "host_atoms_that_moved_over_0.3_bonds": 0, "Lowdin_charge_e": 0.51, "moment_added_to_the_cell_muB": 0.0, "charge_correction_eV": 0.09, "atoms": ["In 0.00 0.00 0.00", "S 0.00 2.46 0.00", "S -2.32 -0.82 0.00", "S 1.16 -0.82 2.01", "S 1.16 -0.82 -2.01", "Zn -0.02 0.02 -3.88", "Zn -0.02 0.02 3.88", "Zn -1.14 3.16 -1.97", "Zn -3.36 0.02 -1.97", "Zn -3.36 0.02 1.97", "Zn -1.14 3.16 1.97", "Zn 3.39 0.02 1.92", "Zn 3.39 0.02 -1.92", "Zn 1.11 -3.20 1.92", "Zn -2.22 -3.20 0.00", "Zn 2.27 3.16 0.00", "Zn 1.11 -3.20 -1.92"]}}, "run_times": ["r²SCAN relaxation of the host alone in the dipole's cell, with a search for lower electronic states, in our DFT code (576 atoms): 43 s on one H100.", "a search of a defect's sites and shapes, with the learned potential PET-MAD, 2 runs (576 atoms): 214 to 332 s each on 16 vCPUs (AMD EPYC 9755).", "r²SCAN relaxation of the defect in the dipole's cell, with a search for lower electronic states, in our DFT code, 36 runs (576 atoms): 39 to 567 s each on one H100.", "relaxations with a learned potential, and not DFT, 10 runs (576 atoms): 7 to 13 s each on one shared H100.", "r²SCAN relaxation of the host after the guest has left, in the dipole's cell, with a search for lower electronic states, in our DFT code, 6 runs (576 atoms): 47 to 63 s each on one H100.", "HSE06 single point of the defect in the dipole's cell, with a search for lower electronic states, in our DFT code, 4 runs (576 atoms): 86 to 98 s each on one H100.", "HSE06 single point of the host alone in the dipole's cell, with a search for lower electronic states, in our DFT code (576 atoms): 93 s on one H100.", "r²SCAN relaxation of carriers that the clean core traps, in the dipole's cell, with a search for lower electronic states, in our DFT code, 6 runs (576 atoms): 62 to 359 s each on one H100.", "HSE06 single point of carriers that the clean core traps, in the dipole's cell, with a search for lower electronic states, in our DFT code, 3 runs (576 atoms): 88 to 90 s each on one H100.", "dielectric-dependent r²SCAN hybrid single point of the defect in the dipole's cell, with a search for lower electronic states, in our DFT code (576 atoms): 124 s on one H100.", "dielectric-dependent r²SCAN hybrid single point of the host alone in the dipole's cell, with a search for lower electronic states, in our DFT code (576 atoms): 127 s on one H100.", "r²SCAN relaxation of the host alone in the perfect supercell, with a search for lower electronic states, in our DFT code (576 atoms): 36 s on one H100.", "r²SCAN relaxation of the defect in the perfect supercell, with a search for lower electronic states, in our DFT code, 12 runs (576 atoms): 39 to 77 s each on one H100.", "HSE06 single point of the defect in the perfect supercell, with a search for lower electronic states, in our DFT code, 3 runs (576 atoms): 90 to 94 s each on one H100.", "HSE06 single point of the host alone in the perfect supercell, with a search for lower electronic states, in our DFT code (576 atoms): 92 s on one H100.", "dielectric-dependent r²SCAN hybrid single point of the defect in the perfect supercell, with a search for lower electronic states, in our DFT code (576 atoms): 127 s on one H100.", "dielectric-dependent r²SCAN hybrid single point of the host alone in the perfect supercell, with a search for lower electronic states, in our DFT code (576 atoms): 130 s on one H100."]}